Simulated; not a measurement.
{"film": "amorphous InGaZnO₄ of low density (4.75 g/cm³)", "defect": "one H in an oxygen vacancy", "series": "Single H atoms in oxygen vacancies in amorphous InGaZnO₄ of low density (4.75 g/cm³), from site to site", "method": "Plane-wave PAW DFT in our DFT code, at the one k-point (¼, ¼, ¼) and at the film's own fixed lattice. r²SCAN found the structures, with the middle of a smooth cutoff at 330 eV in the searches and then at 540 eV. HSE06, DD-PBE0 and HISS are single points at those structures, at 510 eV. DD-PBE0 has 1/ε∞ = 0.337 of exact exchange, by the film's calculated ε∞, and HISS is a double range-separated hybrid. An even number of electrons was relaxed without spin, and then tested for a lower magnetic state in r²SCAN, but in the hybrids only at saddles with a narrow gap. \"HSE06, relaxed\" is no single point, but has each structure converged again in HSE06. At each charge DFT relaxed starting structures about the site, and for a full shell that stayed there a learned potential proposed more. The lowest form at the site was taken, which needn't be the lowest in the cell. Where hops were searched, it then settled, step by step, into any lower minimum that it reaches with its electrons kept, either over less than 0.2 eV or, if that minimum is no hop away, by a way no higher than its lowest hop. Values are for the settled form unless they say otherwise. Only forms with the H on metal were searched, and a hydroxyl beside trapped electrons may lie lower. Further electrons count as the defect's if a metal within 4.2 Å of the H has a good share of them, so their trap may be a new bond beside it. Some starts at −1 moved metals or an O by 1 to 3 Å to make room for one, and how fast such a form arises is unknown. The learned potential followed up only the first round of those starts, and only where that gave a new or lower form. A formation energy has the Fermi level at the conduction edge, counts O from ½O₂ and H from ½H₂ at rest, and has Kumagai and Oba's correction for a charge's images. A level (q/q′) is the Fermi level at which those charges tie. Levels are counted from the same method's conduction edge in the perfect cell, with its atoms at rest, so a negative one is in the gap and a positive one in the band. That edge is at Γ, from a 2×2×2 mesh. Electrons that spread over more than a quarter of the atoms are the band's, and give no value. Atoms' shares and charges, lengths and harmonic wavenumbers are r²SCAN's. A free energy adds the ideal gas and three modes for each atom that comes or goes, and no other change in the film's vibrations or edges. To see whether the glass itself had relaxed, each full shell's form was undone, with any missing O put back in the best of up to 25 holes. A form one hop away wasn't, and may include such a gain. It's the end of one of the lowest few hops, and others may end lower. In, Ga and Zn count as bonded to O within 2.65, 2.35 and 2.5 Å, and to H within 2.45, 2.2 and 2.25. A bond to O is broken or made if it passes that by 0.15 Å on both sides. Coordinates are in Å from the O, the vacant site, the H or the middle of two H.", "film's_making": "The film is modelled by 8 cubic, periodic and stoichiometric cells of 168 atoms, with no surface and no hydrogen of their own. A learned potential cooled each from a melt, at 10 K/ps from 1,900 to 700 K, in a swollen box that it then released, which left it less dense, with wider voids. r²SCAN relaxed the cells to zero pressure, though a cube keeps a shear stress of about 1 GPa, and aged them: it put a vacancy (neutral, and +2) or a proton at each O, or a hydride beside each metal atom, relaxed, undid that and relaxed again, and kept any form that was over 0.04 eV lower with no O–O or metal–metal bond. A wider search can still find lower ones. A sputtered or ALD film isn't made so, and its structure may differ.", "known_errors": "At 34 sites r²SCAN's search was repeated with twice the effort and another seed. Of their 60 forms, 49 kept their energy within 0.05 eV. Seven came out lower, by up to 0.4 eV (about 30% of r²SCAN's gap), and four higher, by up to 0.75. Forms in five compositions were relaxed again in cells eight times as large, in r²SCAN at the lower cutoff and with no new search. Some bare vacancies then gave their electrons to the band, and fell by 0.4 to 1.5 eV (30% of r²SCAN's gap or more), so the small cell can hold forms that a film wouldn't. They were all three neutral ones whose filled level lay within 0.3 eV of the conduction edge, three of 13 from there to 0.7, and seven of nine at +1 within 0.6, but none of 13 deeper forms. With electrons kept at the defect, 39 levels moved by 0.05 eV (root mean square; 4% of that gap), and 81 formation energies by 0.06, but 20 others, in which more than five atoms move over 0.5 Å, by 0.18 (15%). At the same structures, 16 r²SCAN levels differed in VASP by 0.04 eV, and 40 formation energies by 0.07 (root mean squares; 3 and 5% of the gap). From each method's conduction edge, 29 levels lay on average 0.57 eV higher in r²SCAN than in the RPA with G₀W₀'s edge, and 0.40 higher in HSE06 (19 and 14% of G₀W₀'s gap). DD-PBE0's and HISS's differed from the RPA's by 2 and 5% of it (root mean squares), though their gaps are 17% wider. Those tests were made before starts that rearrange the film were added at −1. With about twice the starts, that form's energy then stayed within 0.05 eV at 11 of 16 sites, fell at two, by up to 0.7 eV (about half of r²SCAN's gap), and rose at three, by up to 0.5. In cells eight times as large, 20 forms with two electrons trapped beside one H were relaxed again too. Five of the nine whose filled level lay over r²SCAN's conduction edge or within 0.3 eV of it gave them to the band, but none of 11 deeper ones. With their electrons kept, their levels moved by 0.05 eV (root mean square; 3% of r²SCAN's gap). ", "lab_check": "We found no measured thermodynamic level or formation energy of this defect in an amorphous film, so those and their trends with composition are unchecked. In crystalline ZnO, r²SCAN makes H on an O site a shallow donor, as is observed. Five of hydrogen's harmonic wavenumbers in crystalline ZnO and In₂O₃ were 5.3% from measured ones in r²SCAN (root mean square, with the stretches' anharmonicity taken out), which just misses our bar of 5%. This defect's two were 8% low and 5% high. HSE06's gap of amorphous InGaZnO₄ is 21% under measured ones, and DD-PBE0's and HISS's are 8 to 9% over.", "cell": {"atoms": "In24 Ga24 Zn24 O96", "side_Å": 13.74, "film's_density_g/cm³": 4.75}, "site": "cell 7, site 130 (In2Ga), an O that was chosen at random, apart from its cell's others", "that_O_in_the_perfect_film": {"its_metals_(and_how_many_O_each_has)": "Ga at 1.82 Å (4 O), In at 2.15 Å (5 O), In at 2.16 Å (5 O)", "Bader_charge_e": -1.31, "electron's_potential_energy_over_the_mean_at_O_eV": 0.11, "atoms_within_3.5_Å_xyz": "O 0.00 0.00 0.00; Ga -0.91 -0.73 1.39; In 0.13 -0.49 -2.09; In 0.90 1.97 -0.10; O 0.73 1.55 -2.13; Zn 1.84 -0.23 2.06; O -2.36 0.46 1.60; O 2.56 1.10 0.85; O 0.13 -0.76 2.95; Ga -1.48 2.07 1.78; O -1.46 -2.45 1.41; O -1.70 -1.53 -2.22; O 0.16 1.95 2.57; O -1.00 3.10 0.30; O 1.06 -2.42 -2.09"}, "cell's_gap_eV": {"r²SCAN": 1.6, "HSE06": 2.69, "DD-PBE0": 4.22, "HISS": 3.55, "HSE06, relaxed": 2.76}, "calculated_static_permittivity_in_the_correction": 8.0, "charges": [{"charge": "+1", "starting_structures": "28", "hydrogen_is": "H on metal", "hydrogen": [{"nearest_O_Å": 2.497, "its_metals": "Ga at 1.69 Å (4 O), In at 2.12 Å (4 O), In at 2.34 Å (4 O)", "Bader_charge_e": -0.47}], "from_the_chosen_site_Å": 0.13, "film's_change": {"furthest_move": "O by 1.41 Å", "move_over_0.5_Å": "4 O, 1 Zn and 1 Ga", "bonds_broken": "1 In–O and 1 Zn–O", "bonds_made": "1 Ga–O and 2 Zn–O"}, "atoms_within_3.5_Å_xyz": "H 0.00 0.00 0.00; Ga -0.33 -0.91 1.38; In 0.18 -0.50 -2.05; In 1.04 2.10 0.02; O 1.52 -1.69 1.03; O -2.01 0.39 1.48; O 0.73 1.52 -1.95; O 2.59 1.12 1.01; O -1.67 -1.49 -2.09; Ga -1.36 2.04 1.85; O -1.30 -2.44 1.50; Zn 2.18 -0.33 2.26; O 0.29 -0.67 3.13; O -0.87 3.12 0.38; O 1.09 -2.42 -2.00; O 0.29 2.04 2.63", "H's_wavenumbers_cm⁻¹": [1449, 800, 652], "formation_energy_eV": {"r²SCAN": 3.51, "HSE06": 3.58, "DD-PBE0": 4.33, "HISS": 4.25, "HSE06, relaxed": 3.59}, "of_which_the_images'_correction_in_r²SCAN_eV": 0.13, "a_lower_form_one_hop_away": {"hop": "from H on metal to a hydroxyl", "barrier_in_r²SCAN_eV": 0.91, "formation_energy_eV": {"r²SCAN": 2.72, "HSE06": 2.77, "DD-PBE0": 3.6, "HISS": 3.61, "HSE06, relaxed": 2.79}}, "to_add_for_a_free_energy_eV": {"note": "Those two gases can't be in equilibrium together. In H₂, water sets a far lower potential for O, which wasn't calculated."}}, {"charge": "0", "starting_structures": "10, of which 8 gave electrons to the conduction band", "hydrogen_is": "H on metal", "hydrogen": [{"nearest_O_Å": 2.739, "its_metals": "Ga at 1.60 Å (3 O), In at 2.33 Å (4 O)", "Bader_charge_e": -0.44}], "trapped_electrons": {"of_the_highest_filled_level": "In with 3 O has 50% (and gains 0.61 e)"}, "from_the_chosen_site_Å": 0.21, "film's_change": {"furthest_move": "In by 1.68 Å", "move_over_0.5_Å": "1 In and 1 O", "bonds_broken": "1 In–O", "bonds_made": "1 Zn–O"}, "trapped_electrons'_Kohn–Sham_level_eV": {"r²SCAN": -0.4, "HSE06": -0.91, "DD-PBE0": -2.2, "HISS": -1.38, "HSE06, relaxed": -0.98}, "formation_energy_eV": {"r²SCAN": 5.08, "HSE06": 4.93, "DD-PBE0": 5.06, "HISS": 5.31, "HSE06, relaxed": 4.91}}, {"charge": "−1", "starting_structures": "74, of which 41 gave electrons to the conduction band, 1 went to another place or bonding and 5 trapped their charge elsewhere in the film", "hydrogen_is": "H on metal", "hydrogen": [{"nearest_O_Å": 2.786, "its_metals": "Ga at 1.60 Å (3 O), In at 2.23 Å (4 O)", "Bader_charge_e": -0.44}], "trapped_electrons": {"of_the_highest_filled_level": "In with 3 O has 33% (and gains 0.92 e), In with 5 O has 9% (and gains 0.23 e)", "closest_of_those_metals": "In–In at 2.90 Å, against 3.75 in the perfect film"}, "from_the_chosen_site_Å": 0.51, "film's_change": {"furthest_move": "In by 1.64 Å", "move_over_0.5_Å": "1 In, 1 O and 1 Zn", "bonds_broken": "1 In–O and 1 Zn–O", "bonds_made": "1 Zn–O"}, "atoms_within_3.5_Å_xyz": "H 0.00 0.00 0.00; Ga -0.84 -0.29 1.33; In -0.07 0.12 -2.22; Zn 1.82 0.48 1.95; O -2.20 1.00 1.39; O 0.17 -0.20 2.88; O 0.93 -1.78 -2.09; O -1.55 -1.95 1.50; O 0.01 2.18 -1.99; O -1.83 -0.95 -2.29; O 2.69 1.59 0.61; O 2.65 -1.26 1.47; Ga -1.35 2.64 1.69", "H's_wavenumbers_cm⁻¹": [1712, 659, 625], "trapped_electrons'_Kohn–Sham_level_eV": {"r²SCAN": -0.22, "HSE06": -0.73, "DD-PBE0": -1.96, "HISS": -1.13, "HSE06, relaxed": -0.84}, "formation_energy_eV": {"r²SCAN": 4.82, "HSE06": 4.46, "DD-PBE0": 4.09, "HISS": 4.68, "HSE06, relaxed": 4.42}, "of_which_the_images'_correction_in_r²SCAN_eV": 0.11, "to_add_for_a_free_energy_eV": {"for its H, against 0.05 bar of H₂": {"100 °C": 0.3}, "note": "Those two gases can't be in equilibrium together. In H₂, water sets a far lower potential for O, which wasn't calculated."}}], "level_(+1/−1)_from_the_conduction_edge_eV": {"r²SCAN": 0.66, "HSE06": 0.44, "DD-PBE0": -0.12, "HISS": 0.21, "HSE06, relaxed": 0.41}, "that_level_with_the_lower_forms_one_hop_away_eV": {"r²SCAN": 1.05, "HSE06": 0.85, "DD-PBE0": 0.25, "HISS": 0.54, "HSE06, relaxed": 0.82}, "stable_charge_at_the_conduction_edge,_before_any_hop": {"r²SCAN": "+1", "HSE06": "+1", "DD-PBE0": "−1", "HISS": "+1", "HSE06, relaxed": "+1"}, "those_methods_agree_on_it": false, "formation_energy_of_this_site's_vacancy_with_no_H,_before_any_settling_elsewhere,_by_charge_eV": {"+2": {"r²SCAN": 4.02, "HSE06": 4.21, "DD-PBE0": 5.63, "HISS": 5.27, "HSE06, relaxed": 4.25}, "0": {"r²SCAN": 3.81, "HSE06": 3.67, "DD-PBE0": 3.8, "HISS": 4.05, "HSE06, relaxed": 3.67}}, "energy_of_filling_it_from_H₂,_for_each_H,_with_electrons_at_the_conduction_edge_eV": {"from charge 0 to +1": {"r²SCAN": -0.3, "HSE06": -0.09, "DD-PBE0": 0.52, "HISS": 0.2, "HSE06, relaxed": -0.07}, "from charge +2 to +1": {"r²SCAN": -0.51, "HSE06": -0.63, "DD-PBE0": -1.3, "HISS": -1.02, "HSE06, relaxed": -0.65}}, "notes": ["At charge 0, in r²SCAN, the highest filled level lies over the conduction edge or within 0.6 eV of it, so in a larger cell the band may take its electrons.", "At charge −1, in r²SCAN, the highest filled level lies over the conduction edge or within 0.3 eV of it, so in a larger cell the band may take its electrons.", "At charge −1, a start whose charge was trapped further off, and so doesn't count as this defect's, lay 0.7 eV lower in the search.", "At charge −1, a start in which the vacancy or its H went to another place or bonding lay 0.5 eV lower in the search.", "In DD-PBE0, the other charge is the stable one after that hop."], "note_on_the_runs": "A run of rough relaxations has up to four, with the time of all and the steps of the longest.", "run_times": ["rough r²SCAN relaxations of a search, in our DFT code, 21 runs (168 atoms): 73 to 1,158 s each on 8 vCPUs (AMD EPYC, Intel Xeon).", "relaxations with a learned potential, and not DFT, 2 runs (168 atoms): 7 s each on one shared H100.", "rough r²SCAN relaxations of a search, in our DFT code, 27 runs (168 atoms): 228 to 1,314 s each on 4 vCPUs (AMD EPYC, Intel Xeon).", "r²SCAN relaxation and single point, in our DFT code, 3 runs (168 atoms): 256 to 531 s each on 8 vCPUs (AMD EPYC, Intel Xeon).", "single points in HSE06, DD-PBE0, HISS, with the search for lower states, in our DFT code, 2 runs (168 atoms): 42 to 43 s each on one H200.", "HSE06 relaxation and single point, in our DFT code, 2 runs (168 atoms): 26 to 29 s each on one H200.", "r²SCAN force constants by finite differences, in our DFT code, 3 runs (168 atoms): 261 to 332 s each on 8 vCPUs (AMD EPYC, Intel Xeon).", "single points in HSE06, DD-PBE0, HISS, with the search for lower states, in our DFT code, 2 runs (168 atoms): 44 to 111 s each on one H100.", "HSE06 relaxation and single point, in our DFT code, 2 runs (168 atoms): 25 to 51 s each on one H100.", "the molecule O₂ in each method, in our DFT code (2 atoms): 75 s on one H200.", "the molecule H₂ in each method, in our DFT code (2 atoms): 55 s on one H200.", "rough r²SCAN relaxations of a search, in our DFT code (168 atoms): 10 s on one H200.", "r²SCAN relaxation and single point, in our DFT code (168 atoms): 15 s on one H100.", "single points in r²SCAN, HSE06, DD-PBE0, HISS, with the search for lower states, in our DFT code (168 atoms): 132 s on one H200.", "single points in HSE06, with the search for lower states, in our DFT code (168 atoms): 40 s on one H200."]}